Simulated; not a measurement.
{"film": "amorphous InGaZnO₄ of low density (4.75 g/cm³)", "defect": "one added H", "series": "Added H atoms in amorphous InGaZnO₄ of low density (4.75 g/cm³), from site to site", "method": "Plane-wave PAW DFT in our DFT code, at the one k-point (¼, ¼, ¼) and at the film's own fixed lattice. r²SCAN found the structures, with the middle of a smooth cutoff at 330 eV in the searches and then at 540 eV. HSE06, DD-PBE0 and HISS are single points at those structures, at 510 eV. DD-PBE0 has 1/ε∞ = 0.337 of exact exchange, by the film's calculated ε∞, and HISS is a double range-separated hybrid. An even number of electrons was relaxed without spin, and then tested for a lower magnetic state in r²SCAN, but in the hybrids only at saddles with a narrow gap. \"HSE06, relaxed\" is no single point, but has each structure converged again in HSE06. At each charge DFT relaxed starting structures about the site, and for a full shell that stayed there a learned potential proposed more. The lowest form at the site was taken, which needn't be the lowest in the cell. Where hops were searched, it then settled, step by step, into any lower minimum that it reaches with its electrons kept, either over less than 0.2 eV or, if that minimum is no hop away, by a way no higher than its lowest hop. Values are for the settled form unless they say otherwise. H was searched throughout one sphere, of radius 3.5 Å about an O, so its forms lie at different places. At +1 it's a hydroxyl. At −1 it was searched as H⁻ on metal, and separately as a hydroxyl beside two electrons that metals trap within 4.2 Å of the H, and a level takes the lower of those in each method unless it says otherwise. That second search mostly began by drawing two metals together as the O between them made way. It had no learned potential, hops or settling, so how fast its form arises is unknown, and charge 0 wasn't started from it. A hop moves an O or H by over 1.5 Å to another site, or changes what an H is bonded to. It keeps any trapped electrons at every minimum and saddle on its way, and in r²SCAN has a barrier back of at least 0.15 eV. Its barrier is r²SCAN's highest saddle over the start, with no zero-point energy or correction for images. Where it has several, those within 0.1 eV of that one were tested too, and some lower ones, as where its prefactor is large. Its rate adds the waiting time over any of them that lengthens the wait by a quarter or more in some method. An untested one may still be the slowest. A rate is along that one way, and counts no time in any minimum but the start. A hop's end may fall further. A single hop may be undone, so these aren't the activation energies of diffusion. Climbing-image nudged elastic bands (NEBs) ran towards the likeliest neighbouring minima. A saddle was sought at each hump, and any that converged was relaxed down both sides, until saddles, or NEBs with no hump, joined the two ends, or a few rounds had run. The lowest hops found are given, with each sort of end in turn. Rates are from harmonic transition-state theory with quantum modes and no thermal expansion, times Skodje and Truhlar's tunnelling factor for a parabolic barrier. A prefactor is one saddle's rate divided by exp(−barrier/kT), so it includes the zero-point energy, which the barrier leaves out. Every method's rate has r²SCAN's prefactor, in which any other mode within 15 cm⁻¹ of zero counts as 15. The modes are the whole cell's, at the lower cutoff. Structures and charges are r²SCAN's. In, Ga and Zn count as bonded to O within 2.65, 2.35 and 2.5 Å, and to H within 2.45, 2.2 and 2.25. A bond to O is broken or made if it passes that by 0.15 Å on both sides. Coordinates are in Å from the O, the vacant site, the H or the middle of two H.", "film's_making": "The film is modelled by 8 cubic, periodic and stoichiometric cells of 168 atoms, with no surface and no hydrogen of their own. A learned potential cooled each from a melt, at 10 K/ps from 1,900 to 700 K, in a swollen box that it then released, which left it less dense, with wider voids. r²SCAN relaxed the cells to zero pressure, though a cube keeps a shear stress of about 1 GPa, and aged them: it put a vacancy (neutral, and +2) or a proton at each O, or a hydride beside each metal atom, relaxed, undid that and relaxed again, and kept any form that was over 0.04 eV lower with no O–O or metal–metal bond. A wider search can still find lower ones. A sputtered or ALD film isn't made so, and its structure may differ.", "known_errors": "At 34 sites r²SCAN's search was repeated with twice the effort and another seed. Of their 50 lowest barriers, 37 stayed within 0.05 eV. The rest moved by a median of 24%, and three several-fold, mostly as the defect began in another form. At the full cutoff and with opposite finite differences, 12 hops' r²SCAN prefactors moved by 0.08 of a decade (root mean square; 20%), but the harmonic approximation itself wasn't tested. Converged again in cells eight times as large, in r²SCAN at the lower cutoff, 61 barriers moved by 0.10 eV (root mean square; 12% of their mean), and most where the defect rearranges the film widely. Nine more had saddles whose filled level lay over r²SCAN's conduction edge or within 0.3 eV of it, and at least four of those ionised. Even with their electrons kept at the defect, the nine fell by 25% on average (17% in HSE06 at those structures), and two by over 75%. At the same structures, 31 r²SCAN barriers differed in VASP by 0.05 eV (root mean square; 6%). Against the RPA at the same structures, 36 barriers of defects with H were on average 12% lower in r²SCAN, and 7 to 8% in HSE06 and DD-PBE0, while HISS's scattered by 12%. For 24 of bare vacancies, the root mean square difference was 5% in HSE06 and DD-PBE0, 10% in r²SCAN and 14% in HISS. ", "lab_check": "We found no measurement of single hops in a film, or of H⁻'s, so only H⁺'s long-range diffusion was tested. For H⁺ in crystalline In₂O₃, HSE06's diffusivity at 450 °C was 6 times the measured one, within our bar of 30 times, but its activation energy was 44% (0.21 eV) too high, which misses our bar of 25%. In amorphous InGaZnO₄, HSE06's diffusivity (a geometric mean of eight cells) was off from four measured ones by a factor of 12 (from the logarithms' root mean square), within the bar of 30, being about 12 times too low at 100 °C and 19 times too high at 400. Its activation energy was 54% (0.44 eV) over the slope through those four, which misses the bar of 25%, and the other methods' were 46 to 68% over. The search was widened after the first comparison, in which HSE06 had a factor of 14 and 61%. The four are from one study, by way of a later paper's figure, of films rich in H whose ratio we took to be 1:1:1, and don't lie on one line: deuterium's slope up to 200 °C is 0.89 eV, and H's from 300 °C is 1.29. In crystalline ZnO, where we set no bar as measured slopes disagree, HSE06's diffusivity at 300 °C was about 85 times two measured ones, which traps may lower. Models of films' anneals and transistors' drift that were built on like calculations have missed their tests against measurements.", "cell": {"atoms": "In24 Ga24 Zn24 O96", "side_Å": 13.92, "film's_density_g/cm³": 4.75}, "site": "cell 1, site 149, an O that was chosen at random, apart from its cell's others", "charges": [{"charge": "+1", "start": {"hydrogen_is": "a hydroxyl", "hydrogen": [{"nearest_O_Å": 0.979, "next_O_Å": 1.98, "between_those_O_Å": 2.84, "nearest_O's_metals": "In at 2.12 Å (5 O), In at 2.40 Å (5 O)", "Bader_charge_e": 0.6}]}, "search": "12 relaxations at neighbouring places, 32 NEBs and 47 saddles", "hops": [{"hop": "the proton moves to another O", "saddles_on_the_way": 1, "H_moves_Å": [1.8], "film's_change": {"furthest_move": "In by 0.43 Å", "bonds_made": "1 In–O"}, "saddle": {"its_unstable_mode_moves_most": "H", "hydrogen": [{"nearest_O_Å": 1.169, "next_O_Å": 1.32, "between_those_O_Å": 2.45, "nearest_O's_metals": "Ga at 1.89 Å (4 O), Zn at 2.17 Å (4 O), In at 2.22 Å (6 O)", "Bader_charge_e": 0.61}], "atoms_within_3.5_Å_of_the_moving_H_xyz": "H 0.00 0.00 0.00; O 0.05 1.10 -0.41; O -0.21 -1.31 0.01; In 0.19 -0.07 -2.29; Ga -0.90 2.35 0.64; In -2.23 -1.39 0.54; O -1.58 1.61 2.13; Zn 1.11 2.86 -1.11; O 2.26 -0.11 -2.36; O -1.74 -0.43 -2.75; In 1.10 -3.01 0.91; O -3.38 0.12 -0.18", "imaginary_wavenumber_cm⁻¹": 894}, "end": {"hydrogen_is": "a hydroxyl", "hydrogen": [{"nearest_O_Å": 0.968, "next_O_Å": 2.86, "between_those_O_Å": 3.08, "nearest_O's_metals": "Ga at 1.96 Å (4 O), Zn at 2.17 Å (4 O), In at 2.26 Å (5 O)", "Bader_charge_e": 0.59}]}, "end_over_the_start_eV": {"r²SCAN": 0.13, "HSE06": 0.16, "DD-PBE0": 0.16, "HISS": 0.17, "HSE06, relaxed": 0.16}, "barrier_eV": {"r²SCAN": 0.46, "HSE06": 0.5, "DD-PBE0": 0.58, "HISS": 0.63, "HSE06, relaxed": 0.51}, "barrier's_range_across_methods": {"eV": 0.18, "percent_of_their_mean": 33}, "zero-point_change_eV": -0.15, "rates": {"100 °C": {"prefactor_THz": 910.0, "log10_of_the_rate_per_second": {"r²SCAN": 8.8, "HSE06": 8.2, "DD-PBE0": 7.1, "HISS": 6.4, "HSE06, relaxed": 8.1}, "range_in_decades": 2.4, "H's_rate_over_D's": 4.6}, "250 °C": {"prefactor_THz": 240.0, "log10_of_the_rate_per_second": {"r²SCAN": 10.0, "HSE06": 9.5, "DD-PBE0": 8.8, "HISS": 8.3, "HSE06, relaxed": 9.5}, "range_in_decades": 1.7, "H's_rate_over_D's": 2.9}, "400 °C": {"prefactor_THz": 120.0, "log10_of_the_rate_per_second": {"r²SCAN": 10.7, "HSE06": 10.3, "DD-PBE0": 9.7, "HISS": 9.3, "HSE06, relaxed": 10.3}, "range_in_decades": 1.3, "H's_rate_over_D's": 2.3}}}, {"hop": "the proton moves to another O", "saddles_on_the_way": 1, "H_moves_Å": [2.58], "film's_change": {"furthest_move": "In by 0.62 Å", "move_over_0.5_Å": "1 In", "bonds_broken": "1 In–O", "bonds_made": "1 In–O"}, "saddle": {"its_unstable_mode_moves_most": "H", "hydrogen": [{"nearest_O_Å": 1.171, "next_O_Å": 1.32, "between_those_O_Å": 2.45, "nearest_O's_metals": "Zn at 1.95 Å (3 O), Zn at 2.08 Å (4 O), In at 2.12 Å (5 O)", "Bader_charge_e": 0.61}], "atoms_within_3.5_Å_of_the_moving_H_xyz": "H 0.00 0.00 0.00; O 0.31 -0.64 0.93; O -0.22 0.29 -1.27; In 1.38 -1.70 -0.56; In -2.27 0.50 -1.04; Zn 0.73 -0.08 2.75; Zn -0.92 -2.20 1.57; O -2.90 -1.27 -0.09; O 0.26 -2.54 -2.11; O -2.99 1.27 0.97; O -0.25 -3.42 0.19; In 0.34 1.58 -3.05", "imaginary_wavenumber_cm⁻¹": 966}, "end": {"hydrogen_is": "a hydroxyl", "hydrogen": [{"nearest_O_Å": 0.969, "next_O_Å": 2.46, "between_those_O_Å": 2.95, "nearest_O's_metals": "Zn at 2.01 Å (3 O), Zn at 2.08 Å (4 O), In at 2.20 Å (5 O)", "Bader_charge_e": 0.57}]}, "end_over_the_start_eV": {"r²SCAN": 0.42, "HSE06": 0.44, "DD-PBE0": 0.41, "HISS": 0.42}, "barrier_eV": {"r²SCAN": 0.82, "HSE06": 0.86, "DD-PBE0": 0.86, "HISS": 0.92, "HSE06, relaxed": 0.85}, "barrier's_range_across_methods": {"eV": 0.1, "percent_of_their_mean": 12}, "zero-point_change_eV": -0.11, "rates": {"100 °C": {"prefactor_THz": 590.0, "log10_of_the_rate_per_second": {"r²SCAN": 3.7, "HSE06": 3.2, "DD-PBE0": 3.1, "HISS": 2.3, "HSE06, relaxed": 3.2}, "range_in_decades": 1.4, "H's_rate_over_D's": 4.9}, "250 °C": {"prefactor_THz": 170.0, "log10_of_the_rate_per_second": {"r²SCAN": 6.3, "HSE06": 6.0, "DD-PBE0": 5.9, "HISS": 5.3, "HSE06, relaxed": 6.0}, "range_in_decades": 1.0, "H's_rate_over_D's": 3.0}, "400 °C": {"prefactor_THz": 88.0, "log10_of_the_rate_per_second": {"r²SCAN": 7.8, "HSE06": 7.5, "DD-PBE0": 7.5, "HISS": 7.0, "HSE06, relaxed": 7.6}, "range_in_decades": 0.8, "H's_rate_over_D's": 2.4}}, "notes": ["At the end, relaxing in HSE06 led to another structure, with a move of 0.9 Å, so that has no value."]}, {"hop": "the proton moves to another O", "saddles_on_the_way": 2, "H_moves_Å": [4.13], "film's_change": {"furthest_move": "Zn by 1.32 Å", "move_over_0.5_Å": "2 Zn, 2 In and 4 O", "bonds_broken": "3 In–O and 1 Zn–O", "bonds_made": "2 In–O and 2 Zn–O"}, "saddle": {"its_unstable_mode_moves_most": "H", "hydrogen": [{"nearest_O_Å": 1.143, "next_O_Å": 1.3, "between_those_O_Å": 2.43, "nearest_O's_metals": "Zn at 1.91 Å (4 O), Ga at 2.14 Å (5 O), In at 2.14 Å (4 O)", "Bader_charge_e": 0.61}], "atoms_within_3.5_Å_of_the_moving_H_xyz": "H 0.00 0.00 0.00; O 0.30 -1.09 0.15; O -0.25 1.28 0.07; Zn -1.13 0.51 -1.79; In 1.57 -0.25 1.67; O 1.06 0.87 -2.28; Zn 1.51 -2.23 -0.78; In -2.03 1.67 1.04; O -0.74 -1.19 -2.63; Ga -0.94 -2.78 0.59; O 2.97 0.43 0.17; O -2.90 0.42 -0.90; O 0.33 0.42 3.12; In 0.43 2.92 -1.43; O -0.30 -2.37 2.28; Ga 2.76 1.13 -1.52; O -2.89 -0.06 1.85", "imaginary_wavenumber_cm⁻¹": 572}, "end": {"hydrogen_is": "a hydroxyl", "hydrogen": [{"nearest_O_Å": 0.971, "next_O_Å": 2.09, "between_those_O_Å": 2.88, "nearest_O's_metals": "Ga at 1.97 Å (5 O), In at 2.14 Å (6 O)", "Bader_charge_e": 0.6}]}, "end_over_the_start_eV": {"r²SCAN": 0.19, "HSE06": 0.28, "DD-PBE0": 0.24, "HISS": 0.25, "HSE06, relaxed": 0.26}, "barrier_eV": {"r²SCAN": 0.86, "HSE06": 0.87, "DD-PBE0": 0.89, "HISS": 0.93, "HSE06, relaxed": 0.86}, "barrier's_range_across_methods": {"eV": 0.07, "percent_of_their_mean": 8}, "zero-point_change_eV": -0.12, "rates": {"100 °C": {"prefactor_THz": 410.0, "log10_of_the_rate_per_second": {"r²SCAN": 3.0, "HSE06": 2.9, "DD-PBE0": 2.6, "HISS": 2.1, "HSE06, relaxed": 3.0}, "range_in_decades": 1.0, "H's_rate_over_D's": 3.6}, "250 °C": {"prefactor_THz": 140.0, "log10_of_the_rate_per_second": {"r²SCAN": 5.9, "HSE06": 5.8, "DD-PBE0": 5.6, "HISS": 5.2, "HSE06, relaxed": 5.9}, "range_in_decades": 0.7, "H's_rate_over_D's": 2.6}, "400 °C": {"prefactor_THz": 82.0, "log10_of_the_rate_per_second": {"r²SCAN": 7.5, "HSE06": 7.4, "DD-PBE0": 7.3, "HISS": 7.0, "HSE06, relaxed": 7.5}, "range_in_decades": 0.5, "H's_rate_over_D's": 2.1}}}]}, {"charge": "−1", "start": {"hydrogen_is": "H on metal", "hydrogen": [{"nearest_O_Å": 2.827, "its_metals": "In at 1.72 Å (4 O)", "Bader_charge_e": -0.33}]}, "search": "22 relaxations at neighbouring places, 14 NEBs and 18 saddles", "hops": [{"hop": "H moves among the metals", "saddles_on_the_way": 2, "H_moves_Å": [3.75], "film's_change": {"furthest_move": "O by 0.98 Å", "move_over_0.5_Å": "1 O and 1 In", "bonds_broken": "1 In–O and 1 Ga–O"}, "saddle": {"its_unstable_mode_moves_most": "H", "hydrogen": [{"nearest_O_Å": 2.643, "its_metals": "In at 1.83 Å (4 O)", "Bader_charge_e": -0.42}], "atoms_within_3.5_Å_of_the_moving_H_xyz": "H 0.00 0.00 0.00; In -1.24 0.54 1.23; O -1.50 2.16 -0.22; In -1.72 -1.09 -1.71; O 0.53 -2.62 0.22; O -0.56 -0.90 2.58; Zn 0.83 -1.92 1.93; O -2.82 -0.38 0.08; O 0.08 -1.53 -2.61; Ga -0.69 2.66 -1.76; O 0.29 1.56 -2.87", "imaginary_wavenumber_cm⁻¹": 254}, "end": {"hydrogen_is": "H on metal", "hydrogen": [{"nearest_O_Å": 2.58, "its_metals": "In at 1.82 Å (4 O), In at 2.05 Å (4 O)", "Bader_charge_e": -0.43}]}, "end_over_the_start_eV": {"r²SCAN": 0.35, "HSE06": 0.16, "DD-PBE0": 0.05, "HISS": -0.05, "HSE06, relaxed": 0.18}, "barrier_eV": {"r²SCAN": 0.72, "HSE06": 0.6, "DD-PBE0": 0.54, "HISS": 0.5, "HSE06, relaxed": 0.62}, "barrier's_range_across_methods": {"eV": 0.22, "percent_of_their_mean": 37}, "zero-point_change_eV": 0.03, "rates": {"100 °C": {"prefactor_THz": 0.98, "log10_of_the_rate_per_second": {"r²SCAN": 2.3, "HSE06": 3.9, "DD-PBE0": 4.7, "HISS": 5.2, "HSE06, relaxed": 3.6}, "range_in_decades": 3.0, "H's_rate_over_D's": 1.4}, "250 °C": {"prefactor_THz": 1.1, "log10_of_the_rate_per_second": {"r²SCAN": 5.1, "HSE06": 6.2, "DD-PBE0": 6.8, "HISS": 7.2, "HSE06, relaxed": 6.1}, "range_in_decades": 2.1, "H's_rate_over_D's": 1.3}, "400 °C": {"prefactor_THz": 1.1, "log10_of_the_rate_per_second": {"r²SCAN": 6.7, "HSE06": 7.5, "DD-PBE0": 8.0, "HISS": 8.3, "HSE06, relaxed": 7.4}, "range_in_decades": 1.6, "H's_rate_over_D's": 1.3}}}, {"hop": "from H on metal to a hydroxyl", "saddles_on_the_way": 1, "H_moves_Å": [1.86], "film's_change": {"furthest_move": "O by 0.68 Å", "move_over_0.5_Å": "1 O and 1 In", "bonds_broken": "1 In–O"}, "saddle": {"its_unstable_mode_moves_most": "H", "hydrogen": [{"nearest_O_Å": 1.475, "its_metals": "In at 1.77 Å (3 O)", "Bader_charge_e": 0.04}], "atoms_within_3.5_Å_of_the_moving_H_xyz": "H 0.00 0.00 0.00; O -0.38 -0.25 -1.40; In -0.55 -0.87 1.44; O -1.89 -1.96 -0.08; Ga 0.16 0.95 -2.63; In -2.57 -0.15 -1.41; In -0.81 -2.55 -1.92; O -3.14 0.98 0.25", "imaginary_wavenumber_cm⁻¹": 973}, "end": {"hydrogen_is": "a hydroxyl", "hydrogen": [{"nearest_O_Å": 0.992, "next_O_Å": 2.8, "between_those_O_Å": 2.7, "nearest_O's_metals": "Ga at 1.82 Å (4 O), In at 2.25 Å (5 O)", "Bader_charge_e": 0.52}], "trapped_electrons": {"of_the_highest_filled_level": "In with 3 O has 34% (and gains 0.98 e)"}}, "end_over_the_start_eV": {"r²SCAN": 0.35, "HSE06": 0.34, "DD-PBE0": 0.41, "HISS": 0.48}, "barrier_eV": {"r²SCAN": 0.92, "HSE06": 0.97, "DD-PBE0": 1.03, "HISS": 1.1, "HSE06, relaxed": 0.98}, "barrier's_range_across_methods": {"eV": 0.17, "percent_of_their_mean": 17}, "zero-point_change_eV": -0.02, "rates": {"100 °C": {"prefactor_THz": 25.0, "log10_of_the_rate_per_second": {"r²SCAN": 0.9, "HSE06": 0.3, "DD-PBE0": -0.6, "HISS": -1.4, "HSE06, relaxed": 0.2}, "range_in_decades": 2.3, "H's_rate_over_D's": 2.4}, "250 °C": {"prefactor_THz": 16.0, "log10_of_the_rate_per_second": {"r²SCAN": 4.3, "HSE06": 3.8, "DD-PBE0": 3.2, "HISS": 2.6, "HSE06, relaxed": 3.8}, "range_in_decades": 1.7, "H's_rate_over_D's": 1.8}, "400 °C": {"prefactor_THz": 13.0, "log10_of_the_rate_per_second": {"r²SCAN": 6.2, "HSE06": 5.8, "DD-PBE0": 5.4, "HISS": 4.9, "HSE06, relaxed": 5.8}, "range_in_decades": 1.3, "H's_rate_over_D's": 1.6}}, "notes": ["At the end, in r²SCAN, the highest filled level lies over the conduction edge or within 0.3 eV of it, so in a larger cell the band may take its electrons.", "At the end, relaxing in HSE06 led to another structure, with a move of 0.9 Å, so that has no value."]}]}], "note_on_the_runs": "A run of rough relaxations has up to four, with the time of all and the steps of the longest.", "run_times": ["rough r²SCAN relaxations of a search, in our DFT code, 9 runs (169 atoms): 20 to 52 s each on one H200.", "rough r²SCAN bands, with their saddles and descents, in our DFT code, 46 runs (169 atoms): 11 to 94 s each on one H200.", "r²SCAN saddle search and single point, in our DFT code, 5 runs (169 atoms): 14 to 21 s each on one H200.", "single points in HSE06, DD-PBE0, HISS, with the search for lower states, in our DFT code, 10 runs (169 atoms): 41 to 58 s each on one H200.", "HSE06 saddle search and single point, in our DFT code, 5 runs (169 atoms): 35 to 42 s each on one H200.", "r²SCAN relaxation and single point, in our DFT code, 5 runs (169 atoms): 13 to 19 s each on one H200.", "HSE06 relaxation and single point, in our DFT code, 5 runs (169 atoms): 25 to 33 s each on one H200.", "the whole cell's rough r²SCAN force constants, by finite differences, in our DFT code, 7 runs (169 atoms): 200 to 236 s each on one H200."]}